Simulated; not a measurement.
{"material": "amorphous Ga₀.₆Si₀.₄O₁.₄₆N₀.₁₆ on 4H-SiC", "family": "amorphous insulators on GaN and silicon carbide", "design": {"channel": "4H-SiC", "host": "Ga", "guest": "Si", "share": 0.4, "nitrogen": 0.1}, "what": "one periodic stack of amorphous Ga₀.₆Si₀.₄O₁.₄₆N₀.₁₆ and 4H-SiC(0001), with two interfaces", "formula": "Ga26C120H24N8O73Si137", "method": "Quenched from the melt with the learned potential PET-MAD, and partly relaxed in r²SCAN with the channel's inner planes held. The barriers use this stack's line-up, HSE06 edges for the channel, and dielectric-dependent PBE0 edges for the vibrating glass. The channel is two mirrored halves, whose backs are capped with hydrogen and face each other across a gap.", "check_against_measurements": {"summary": "Barriers for holes were compared with 18 photoemission values from three groups, mostly of simple oxides on GaN. A change of insulator within one group's values was 0.63 eV off, against 1.03 eV for predicting no change, but among the metal oxides alone it was hardly better than predicting no change. Barriers for electrons failed the same check (1.6 eV off, no better than no change), and oxynitrides, the interface's own dipole and the other properties are unchecked.", "properties": {"barrier for holes": {"bar": "missed, with an error in a change of 0.63 eV, where 0.5 was allowed and predicting no change gives 1.03", "least_change_taken_as_resolved": "0.65 eV"}}, "failed": {"barrier for electrons": "an error in a change of 1.63 eV, against a bar of 0.50 and 1.60 for predicting no change"}}, "known_limit": "Against 12 measured cases on GaN and SiC, ten of this method's conduction edges were within about 0.8 eV, as often high as low. MgO's was about 3 eV too low, and that of an oxide of Al and Ti 1.5 eV too high. So a change in the barrier for electrons between insulators was no better than predicting none.", "caveats": ["By our own rule, a cell is partly crystallised if its cations' strongest Bragg peak is over half a perfect crystal's. Glassy ones have 0.15 to 0.4 of it, and some lie between.", "The hybrid's gaps of these glasses can miss those of real films by about 2 eV either way. Silica's is 9.9 eV against a measured 8.9 (Afanas'ev and Stesmans, 2000), and MgO's barriers on GaN are 2.3 eV for holes and 0.1 for electrons, against a measured 1.2 and 2.8 (Supardan and colleagues, 2019)."], "quench_ps": 13.8, "partly_crystallised": false, "strongest_bragg_peak_of_the_cations": 0.278, "barriers_ev": {"electrons": -0.545, "holes": 3.118}, "r2scan_gap_at_one_k_point_ev": 1.425, "largest_force_left_ev_angstrom": 1.175, "structure_from_learned_potential": {"lattice_angstrom": [[9.228, 5.328, 0.0], [-9.228, 5.328, 0.0], [0.0, 0.0, 46.407]], "sites_fractional": [["Si", 0.0011, 0.499, 0.5913], ["Si", 0.1621, 0.8309, 0.5924], ["Si", 0.9994, 0.0024, 0.5883], ["Si", 0.1701, 0.3329, 0.5898], ["Si", 0.3321, 0.6657, 0.5897], ["Si", 0.3303, 0.1697, 0.5899], ["Si", 0.4994, 0.498, 0.5925], ["Si", 0.6694, 0.8471, 0.5923], ["Si", 0.4928, 0.9992, 0.5915], ["Si", 0.6612, 0.3279, 0.5904], ["Si", 0.8294, 0.661, 0.5922], ["Si", 0.8353, 0.1712, 0.5899], ["C", 0.1653, 0.6664, 0.5769], ["C", 0.3286, 0.9998, 0.5777], ["C", 0.166, 0.1676, 0.5753], ["C", 0.3361, 0.5009, 0.5769], ["C", 0.4983, 0.8355, 0.5777], ["C", 0.4996, 0.3347, 0.5764], ["C", 0.6658, 0.6709, 0.58], ["C", 0.8335, 0.0039, 0.576], ["C", 0.6623, 0.1628, 0.5772], ["C", 0.8313, 0.4964, 0.5777], ["C", 0.9957, 0.8297, 0.5779], ["C", 0.0034, 0.3353, 0.5767], ["Si", 0.166, 0.6665, 0.5365], ["Si", 0.3324, 0.9997, 0.5368], ["Si", 0.1667, 0.1671, 0.5356], ["Si", 0.3341, 0.5001, 0.5364], ["Si", 0.4999, 0.8341, 0.5367], ["Si", 0.5, 0.3338, 0.5363], ["Si", 0.6664, 0.6676, 0.5376], ["Si", 0.833, 0.0005, 0.536], ["Si", 0.6653, 0.1656, 0.5365], ["Si", 0.8331, 0.4994, 0.5368], ["Si", 0.9991, 0.8318, 0.5368], ["Si", 0.0008, 0.3339, 0.5363], ["C", 0.1667, 0.5, 0.5228], ["C", 0.3333, 0.8333, 0.5228], ["C", 0.1667, 1.0, 0.5228], ["C", 0.3333, 0.3333, 0.5228], ["C", 0.5, 0.6667, 0.5228], ["C", 0.5, 0.1667, 0.5228], ["C", 0.6667, 0.5, 0.5228], ["C", 0.8333, 0.8333, 0.5228], ["C", 0.6667, 1.0, 0.5228], ["C", 0.8333, 0.3333, 0.5228], ["C", 0.0, 0.6667, 0.5228], ["C", 0.0, 0.1667, 0.5228], ["Si", 0.1667, 0.5, 0.482], ["Si", 0.3333, 0.8333, 0.482], ["Si", 0.1667, 1.0, 0.482], ["Si", 0.3333, 0.3333, 0.482], ["Si", 0.5, 0.6667, 0.482], ["Si", 0.5, 0.1667, 0.482], ["Si", 0.6667, 0.5, 0.482], ["Si", 0.8333, 0.8333, 0.482], ["Si", 0.6667, 1.0, 0.482], ["Si", 0.8333, 0.3333, 0.482], ["Si", 0.0, 0.6667, 0.482], ["Si", 0.0, 0.1667, 0.482], ["C", 0.1667, 0.6667, 0.4684], ["C", 0.3333, 0.0, 0.4684], ["C", 0.1667, 0.1667, 0.4684], ["C", 0.3333, 0.5, 0.4684], ["C", 0.5, 0.8333, 0.4684], ["C", 0.5, 0.3333, 0.4684], ["C", 0.6667, 0.6667, 0.4684], ["C", 0.8333, 0.0, 0.4684], ["C", 0.6667, 0.1667, 0.4684], ["C", 0.8333, 0.5, 0.4684], ["C", 0.0, 0.8333, 0.4684], ["C", 0.0, 0.3333, 0.4684], ["Si", 0.1667, 0.6667, 0.4277], ["Si", 0.3333, 0.0, 0.4277], ["Si", 0.1667, 0.1667, 0.4277], ["Si", 0.3333, 0.5, 0.4277], ["Si", 0.5, 0.8333, 0.4277], ["Si", 0.5, 0.3333, 0.4277], ["Si", 0.6667, 0.6667, 0.4277], ["Si", 0.8333, 0.0, 0.4277], ["Si", 0.6667, 0.1667, 0.4277], ["Si", 0.8333, 0.5, 0.4277], ["Si", 0.0, 0.8333, 0.4277], ["Si", 0.0, 0.3333, 0.4277], ["C", 1.0, 0.5, 0.4143], ["C", 0.1667, 0.8333, 0.4143], ["C", 0.0, 0.0, 0.4143], ["C", 0.1667, 0.3333, 0.4143], ["C", 0.3333, 0.6667, 0.4143], ["C", 0.3333, 0.1667, 0.4143], ["C", 0.5, 0.5, 0.4143], ["C", 0.6667, 0.8333, 0.4143], ["C", 0.5, 1.0, 0.4143], ["C", 0.6667, 0.3333, 0.4143], ["C", 0.8333, 0.6667, 0.4143], ["C", 0.8333, 0.1667, 0.4143], ["Si", 1.0, 0.5, 0.3735], ["Si", 0.1667, 0.8333, 0.3735], ["Si", 0.0, 0.0, 0.3735], ["Si", 0.1667, 0.3333, 0.3735], ["Si", 0.3333, 0.6667, 0.3735], ["Si", 0.3333, 0.1667, 0.3735], ["Si", 0.5, 0.5, 0.3735], ["Si", 0.6667, 0.8333, 0.3735], ["Si", 0.5, 1.0, 0.3735], ["Si", 0.6667, 0.3333, 0.3735], ["Si", 0.8333, 0.6667, 0.3735], ["Si", 0.8333, 0.1667, 0.3735], ["C", 0.1667, 0.6667, 0.3599], ["C", 0.3333, 0.0, 0.3599], ["C", 0.1667, 0.1667, 0.3599], ["C", 0.3333, 0.5, 0.3599], ["C", 0.5, 0.8333, 0.3599], ["C", 0.5, 0.3333, 0.3599], ["C", 0.6667, 0.6667, 0.3599], ["C", 0.8333, 0.0, 0.3599], ["C", 0.6667, 0.1667, 0.3599], ["C", 0.8333, 0.5, 0.3599], ["C", 0.0, 0.8333, 0.3599], ["C", 0.0, 0.3333, 0.3599], ["H", 0.1667, 0.6667, 0.3368], ["H", 0.3333, 0.0, 0.3368], ["H", 0.1667, 0.1667, 0.3368], ["H", 0.3333, 0.5, 0.3368], ["H", 0.5, 0.8333, 0.3368], ["H", 0.5, 0.3333, 0.3368], ["H", 0.6667, 0.6667, 0.3368], ["H", 0.8333, 0.0, 0.3368], ["H", 0.6667, 0.1667, 0.3368], ["H", 0.8333, 0.5, 0.3368], ["H", 0.0, 0.8333, 0.3368], ["H", 0.0, 0.3333, 0.3368], ["Si", 0.0034, 0.5051, 0.9987], ["Si", 0.1697, 0.8373, 0.9999], ["Si", 0.0064, 0.0052, 0.0005], ["Si", 0.1752, 0.3387, 0.9992], ["Si", 0.3349, 0.6687, 0.9995], ["Si", 0.3368, 0.1689, 0.0006], ["Si", 0.5044, 0.5047, 0.9982], ["Si", 0.6692, 0.8385, 0.9998], ["Si", 0.5009, 0.0043, 0.9996], ["Si", 0.6726, 0.3401, 0.9992], ["Si", 0.8377, 0.6746, 0.0015], ["Si", 0.8339, 0.173, 0.9995], ["C", 0.1686, 0.6696, 0.0133], ["C", 0.3364, 0.0029, 0.0142], ["C", 0.1703, 0.1707, 0.0138], ["C", 0.3382, 0.5036, 0.0136], ["C", 0.5027, 0.8379, 0.0131], ["C", 0.5046, 0.3378, 0.0128], ["C", 0.6683, 0.6717, 0.0138], ["C", 0.8371, 0.0053, 0.013], ["C", 0.6677, 0.1713, 0.0136], ["C", 0.837, 0.5053, 0.0137], ["C", 0.004, 0.8389, 0.0143], ["C", 0.0045, 0.3369, 0.0124], ["Si", 0.1667, 0.6668, 0.0538], ["Si", 0.3341, 0.0003, 0.0543], ["Si", 0.1671, 0.1675, 0.0543], ["Si", 0.3343, 0.5005, 0.0539], ["Si", 0.5004, 0.8339, 0.0538], ["Si", 0.5011, 0.3344, 0.0537], ["Si", 0.6662, 0.6673, 0.0541], ["Si", 0.834, 0.001, 0.0539], ["Si", 0.6665, 0.1676, 0.054], ["Si", 0.834, 0.5007, 0.0541], ["Si", 0.0007, 0.8342, 0.0545], ["Si", 0.001, 0.3341, 0.0535], ["C", 0.1667, 0.5, 0.0677], ["C", 0.3333, 0.8333, 0.0677], ["C", 0.1667, 1.0, 0.0677], ["C", 0.3333, 0.3333, 0.0677], ["C", 0.5, 0.6667, 0.0677], ["C", 0.5, 0.1667, 0.0677], ["C", 0.6667, 0.5, 0.0677], ["C", 0.8333, 0.8333, 0.0677], ["C", 0.6667, 1.0, 0.0677], ["C", 0.8333, 0.3333, 0.0677], ["C", 0.0, 0.6667, 0.0677], ["C", 0.0, 0.1667, 0.0677], ["Si", 0.1667, 0.5, 0.1085], ["Si", 0.3333, 0.8333, 0.1085], ["Si", 0.1667, 1.0, 0.1085], ["Si", 0.3333, 0.3333, 0.1085], ["Si", 0.5, 0.6667, 0.1085], ["Si", 0.5, 0.1667, 0.1085], ["Si", 0.6667, 0.5, 0.1085], ["Si", 0.8333, 0.8333, 0.1085], ["Si", 0.6667, 1.0, 0.1085], ["Si", 0.8333, 0.3333, 0.1085], ["Si", 0.0, 0.6667, 0.1085], ["Si", 0.0, 0.1667, 0.1085], ["C", 0.1667, 0.6667, 0.1221], ["C", 0.3333, 0.0, 0.1221], ["C", 0.1667, 0.1667, 0.1221], ["C", 0.3333, 0.5, 0.1221], ["C", 0.5, 0.8333, 0.1221], ["C", 0.5, 0.3333, 0.1221], ["C", 0.6667, 0.6667, 0.1221], ["C", 0.8333, 0.0, 0.1221], ["C", 0.6667, 0.1667, 0.1221], ["C", 0.8333, 0.5, 0.1221], ["C", 0.0, 0.8333, 0.1221], ["C", 0.0, 0.3333, 0.1221], ["Si", 0.1667, 0.6667, 0.1628], ["Si", 0.3333, 0.0, 0.1628], ["Si", 0.1667, 0.1667, 0.1628], ["Si", 0.3333, 0.5, 0.1628], ["Si", 0.5, 0.8333, 0.1628], ["Si", 0.5, 0.3333, 0.1628], ["Si", 0.6667, 0.6667, 0.1628], ["Si", 0.8333, 0.0, 0.1628], ["Si", 0.6667, 0.1667, 0.1628], ["Si", 0.8333, 0.5, 0.1628], ["Si", 0.0, 0.8333, 0.1628], ["Si", 0.0, 0.3333, 0.1628], ["C", 1.0, 0.5, 0.1762], ["C", 0.1667, 0.8333, 0.1762], ["C", 0.0, 0.0, 0.1762], ["C", 0.1667, 0.3333, 0.1762], ["C", 0.3333, 0.6667, 0.1762], ["C", 0.3333, 0.1667, 0.1762], ["C", 0.5, 0.5, 0.1762], ["C", 0.6667, 0.8333, 0.1762], ["C", 0.5, 1.0, 0.1762], ["C", 0.6667, 0.3333, 0.1762], ["C", 0.8333, 0.6667, 0.1762], ["C", 0.8333, 0.1667, 0.1762], ["Si", 1.0, 0.5, 0.217], ["Si", 0.1667, 0.8333, 0.217], ["Si", 0.0, 0.0, 0.217], ["Si", 0.1667, 0.3333, 0.217], ["Si", 0.3333, 0.6667, 0.217], ["Si", 0.3333, 0.1667, 0.217], ["Si", 0.5, 0.5, 0.217], ["Si", 0.6667, 0.8333, 0.217], ["Si", 0.5, 1.0, 0.217], ["Si", 0.6667, 0.3333, 0.217], ["Si", 0.8333, 0.6667, 0.217], ["Si", 0.8333, 0.1667, 0.217], ["C", 0.1667, 0.6667, 0.2306], ["C", 0.3333, 0.0, 0.2306], ["C", 0.1667, 0.1667, 0.2306], ["C", 0.3333, 0.5, 0.2306], ["C", 0.5, 0.8333, 0.2306], ["C", 0.5, 0.3333, 0.2306], ["C", 0.6667, 0.6667, 0.2306], ["C", 0.8333, 0.0, 0.2306], ["C", 0.6667, 0.1667, 0.2306], ["C", 0.8333, 0.5, 0.2306], ["C", 0.0, 0.8333, 0.2306], ["C", 0.0, 0.3333, 0.2306], ["H", 0.1667, 0.6667, 0.2537], ["H", 0.3333, 0.0, 0.2537], ["H", 0.1667, 0.1667, 0.2537], ["H", 0.3333, 0.5, 0.2537], ["H", 0.5, 0.8333, 0.2537], ["H", 0.5, 0.3333, 0.2537], ["H", 0.6667, 0.6667, 0.2537], ["H", 0.8333, 0.0, 0.2537], ["H", 0.6667, 0.1667, 0.2537], ["H", 0.8333, 0.5, 0.2537], ["H", 0.0, 0.8333, 0.2537], ["H", 0.0, 0.3333, 0.2537], ["Ga", 0.0274, 0.121, 0.8398], ["O", 0.8861, 0.0688, 0.6673], ["O", 0.0348, 0.7223, 0.8961], ["O", 0.6101, 0.028, 0.908], ["O", 0.7666, 0.399, 0.673], ["Si", 0.8027, 0.5665, 0.8366], ["O", 0.1965, 0.0721, 0.8472], ["Si", 0.8633, 0.6559, 0.8975], ["O", 0.1597, 0.5156, 0.7201], ["N", 0.8001, 0.5022, 0.7455], ["Si", 0.7735, 0.8391, 0.7492], ["Ga", 0.5139, 0.1458, 0.6581], ["O", 0.5107, 0.3947, 0.7739], ["O", 0.9405, 0.156, 0.8703], ["Si", 0.4603, 0.9311, 0.891], ["O", 0.4553, 0.5651, 0.8552], ["Ga", 0.4838, 0.1859, 0.7737], ["O", 0.3294, 0.6649, 0.6251], ["O", 0.995, 0.174, 0.77], ["O", 0.1956, 0.3416, 0.625], ["N", 0.9481, 0.8617, 0.6695], ["O", 0.4426, 0.0891, 0.7391], ["O", 0.8203, 0.6344, 0.6279], ["O", 0.8444, 0.0243, 0.9226], ["N", 0.9361, 0.5243, 0.8448], ["O", 0.2434, 0.415, 0.7768], ["O", 0.6274, 0.4443, 0.8354], ["Ga", 0.8593, 0.3183, 0.6527], ["Ga", 0.3571, 0.5264, 0.9447], ["Ga", 0.8118, 0.5167, 0.7054], ["O", 0.8341, 0.8014, 0.7199], ["O", 0.1704, 0.8457, 0.9657], ["O", 0.4976, 0.479, 0.6279], ["Ga", 0.1084, 0.0951, 0.7507], ["O", 0.325, 0.1842, 0.6243], ["O", 0.3686, 0.9924, 0.6825], ["Ga", 0.0143, 0.8367, 0.7059], ["O", 0.8341, 0.6899, 0.9667], ["O", 0.9323, 0.9047, 0.7673], ["Si", 0.82, 0.3635, 0.7588], ["O", 0.8124, 0.1782, 0.9647], ["Ga", 0.7433, 0.7691, 0.6826], ["N", 0.8322, 0.6649, 0.8052], ["Ga", 0.3134, 0.9643, 0.9414], ["O", 0.0072, 0.4911, 0.6266], ["Ga", 0.1968, 0.4984, 0.648], ["O", 0.4549, 0.7977, 0.8727], ["O", 0.7907, 0.7337, 0.9162], ["Si", 0.3668, 0.6204, 0.8755], ["Ga", 0.8796, 0.146, 0.736], ["O", 0.6731, 0.1171, 0.6664], ["Si", 0.943, 0.8476, 0.8014], ["O", 0.3346, 0.6605, 0.9651], ["Ga", 0.6751, 0.0176, 0.9427], ["Si", 0.0098, 0.0326, 0.6567], ["O", 0.464, 0.2909, 0.6676], ["Ga", 0.3232, 0.129, 0.88], ["O", 0.0341, 0.3728, 0.6711], ["O", 0.499, 0.0049, 0.964], ["O", 0.1165, 0.2223, 0.913], ["O", 0.1173, 0.909, 0.7996], ["Ga", 0.8499, 0.8736, 0.9431], ["O", 0.6509, 0.6946, 0.7631], ["N", 0.0587, 0.2952, 0.8221], ["O", 0.9976, 0.5005, 0.9641], ["Si", 0.1706, 0.6557, 0.7046], ["Ga", 0.1053, 0.6841, 0.8631], ["O", 0.9057, 0.2986, 0.9114], ["Ga", 0.013, 0.405, 0.8449], ["O", 0.3269, 0.155, 0.9659], ["O", 0.0022, 0.0162, 0.6225], ["O", 0.6802, 0.8942, 0.6262], ["O", 0.1695, 0.1507, 0.6671], ["O", 0.9135, 0.9452, 0.8237], ["Ga", 0.6036, 0.1405, 0.8371], ["O", 0.1961, 0.5655, 0.8643], ["O", 0.738, 0.9636, 0.7419], ["Si", 0.2414, 0.9754, 0.8244], ["O", 0.3281, 0.857, 0.9131], ["Ga", 0.8555, 0.3817, 0.9394], ["O", 0.1703, 0.9857, 0.7242], ["O", 0.7856, 0.4981, 0.9166], ["O", 0.8385, 0.1831, 0.6244], ["O", 0.8301, 0.2792, 0.7301], ["Si", 0.4717, 0.4244, 0.8477], ["Ga", 0.3148, 0.8257, 0.6474], ["Si", 0.0681, 0.3315, 0.7865], ["O", 0.3034, 0.42, 0.6728], ["O", 0.6834, 0.8594, 0.9639], ["O", 0.3597, 0.5614, 0.9074], ["O", 0.6808, 0.2621, 0.7795], ["Ga", 0.6407, 0.4576, 0.6515], ["O", 0.2562, 0.6747, 0.6738], ["Ga", 0.147, 0.3586, 0.6998], ["O", 0.6892, 0.3609, 0.9636], ["Si", 0.7159, 0.9931, 0.6566], ["O", 0.0153, 0.0095, 0.9645], ["O", 0.4479, 0.0554, 0.871], ["Si", 0.952, 0.1769, 0.9049], ["Si", 0.348, 0.3502, 0.7861], ["O", 0.4699, 0.9911, 0.6278], ["O", 0.4271, 0.3225, 0.8756], ["O", 0.9723, 0.4066, 0.7775], ["Ga", 0.1878, 0.167, 0.9423], ["O", 0.635, 0.8532, 0.6785], ["N", 0.5113, 0.51, 0.9612], ["Si", 0.3253, 0.976, 0.7174], ["O", 0.6486, 0.313, 0.6256], ["O", 0.2701, 0.1841, 0.7727], ["Ga", 0.706, 0.5604, 0.7726], ["O", 0.4032, 0.0796, 0.8092], ["Si", 0.3146, 0.29, 0.6512], ["Ga", 0.9913, 0.7239, 0.6513], ["O", 0.257, 0.0716, 0.9167], ["O", 0.2648, 0.8038, 0.7236], ["O", 0.2015, 0.3401, 0.9641], ["N", 0.0134, 0.6642, 0.6935], ["O", 0.0577, 0.1798, 0.7189], ["O", 0.2286, 0.8408, 0.8421], ["N", 0.1568, 0.82, 0.6289], ["Ga", 0.6813, 0.5318, 0.9454], ["O", 0.8029, 0.6549, 0.8655], ["O", 0.3609, 0.3495, 0.8206], ["O", 0.6894, 0.5787, 0.6842]]}, "structure_after_r2scan": {"lattice_angstrom": [[9.228, 5.328, 0.0], [-9.228, 5.328, 0.0], [0.0, 0.0, 46.407]], "sites_fractional": [["Si", 0.9967, 0.4989, 0.5907], ["Si", 0.1654, 0.8293, 0.5926], ["Si", 0.9987, 0.9983, 0.5896], ["Si", 0.166, 0.3352, 0.5896], ["Si", 0.3331, 0.6648, 0.5904], ["Si", 0.3278, 0.1693, 0.5902], ["Si", 0.4994, 0.4989, 0.5914], ["Si", 0.6669, 0.8402, 0.5919], ["Si", 0.4933, 0.9994, 0.5919], ["Si", 0.6622, 0.327, 0.5895], ["Si", 0.8266, 0.6599, 0.5907], ["Si", 0.8327, 0.1678, 0.5908], ["C", 0.1651, 0.6641, 0.5774], ["C", 0.3285, 0.0003, 0.5782], ["C", 0.1628, 0.1664, 0.5763], ["C", 0.3351, 0.5004, 0.5769], ["C", 0.498, 0.8349, 0.578], ["C", 0.4983, 0.3327, 0.5769], ["C", 0.6647, 0.6694, 0.5785], ["C", 0.8332, 0.0015, 0.5772], ["C", 0.6625, 0.1619, 0.5773], ["C", 0.8293, 0.496, 0.5768], ["C", 0.997, 0.8283, 0.5781], ["C", 0.9979, 0.3342, 0.577], ["Si", 0.1662, 0.6658, 0.5366], ["Si", 0.3323, 0.9997, 0.5369], ["Si", 0.1658, 0.1666, 0.536], ["Si", 0.3341, 0.5003, 0.5363], ["Si", 0.4998, 0.8339, 0.5368], ["Si", 0.4995, 0.3331, 0.5363], ["Si", 0.6663, 0.6674, 0.5369], ["Si", 0.8333, 0.0003, 0.5365], ["Si", 0.6654, 0.1652, 0.5364], ["Si", 0.8329, 0.4992, 0.5362], ["Si", 0.9996, 0.8319, 0.5368], ["Si", 0.9995, 0.3336, 0.5363], ["C", 0.1667, 0.5, 0.5228], ["C", 0.3333, 0.8333, 0.5228], ["C", 0.1667, 1.0, 0.5228], ["C", 0.3333, 0.3333, 0.5228], ["C", 0.5, 0.6667, 0.5228], ["C", 0.5, 0.1667, 0.5228], ["C", 0.6667, 0.5, 0.5228], ["C", 0.8333, 0.8333, 0.5228], ["C", 0.6667, 1.0, 0.5228], ["C", 0.8333, 0.3333, 0.5228], ["C", 0.0, 0.6667, 0.5228], ["C", 0.0, 0.1667, 0.5228], ["Si", 0.1667, 0.5, 0.482], ["Si", 0.3333, 0.8333, 0.482], ["Si", 0.1667, 1.0, 0.482], ["Si", 0.3333, 0.3333, 0.482], ["Si", 0.5, 0.6667, 0.482], ["Si", 0.5, 0.1667, 0.482], ["Si", 0.6667, 0.5, 0.482], ["Si", 0.8333, 0.8333, 0.482], ["Si", 0.6667, 1.0, 0.482], ["Si", 0.8333, 0.3333, 0.482], ["Si", 0.0, 0.6667, 0.482], ["Si", 0.0, 0.1667, 0.482], ["C", 0.1667, 0.6667, 0.4684], ["C", 0.3333, 0.0, 0.4684], ["C", 0.1667, 0.1667, 0.4684], ["C", 0.3333, 0.5, 0.4684], ["C", 0.5, 0.8333, 0.4684], ["C", 0.5, 0.3333, 0.4684], ["C", 0.6667, 0.6667, 0.4684], ["C", 0.8333, 0.0, 0.4684], ["C", 0.6667, 0.1667, 0.4684], ["C", 0.8333, 0.5, 0.4684], ["C", 0.0, 0.8333, 0.4684], ["C", 0.0, 0.3333, 0.4684], ["Si", 0.1667, 0.6667, 0.4277], ["Si", 0.3333, 0.0, 0.4277], ["Si", 0.1667, 0.1667, 0.4277], ["Si", 0.3333, 0.5, 0.4277], ["Si", 0.5, 0.8333, 0.4277], ["Si", 0.5, 0.3333, 0.4277], ["Si", 0.6667, 0.6667, 0.4277], ["Si", 0.8333, 0.0, 0.4277], ["Si", 0.6667, 0.1667, 0.4277], ["Si", 0.8333, 0.5, 0.4277], ["Si", 0.0, 0.8333, 0.4277], ["Si", 0.0, 0.3333, 0.4277], ["C", 1.0, 0.5, 0.4143], ["C", 0.1667, 0.8333, 0.4143], ["C", 0.0, 0.0, 0.4143], ["C", 0.1667, 0.3333, 0.4143], ["C", 0.3333, 0.6667, 0.4143], ["C", 0.3333, 0.1667, 0.4143], ["C", 0.5, 0.5, 0.4143], ["C", 0.6667, 0.8333, 0.4143], ["C", 0.5, 1.0, 0.4143], ["C", 0.6667, 0.3333, 0.4143], ["C", 0.8333, 0.6667, 0.4143], ["C", 0.8333, 0.1667, 0.4143], ["Si", 1.0, 0.5, 0.3735], ["Si", 0.1667, 0.8333, 0.3735], ["Si", 0.0, 0.0, 0.3735], ["Si", 0.1667, 0.3333, 0.3735], ["Si", 0.3333, 0.6667, 0.3735], ["Si", 0.3333, 0.1667, 0.3735], ["Si", 0.5, 0.5, 0.3735], ["Si", 0.6667, 0.8333, 0.3735], ["Si", 0.5, 1.0, 0.3735], ["Si", 0.6667, 0.3333, 0.3735], ["Si", 0.8333, 0.6667, 0.3735], ["Si", 0.8333, 0.1667, 0.3735], ["C", 0.1667, 0.6667, 0.3599], ["C", 0.3333, 0.0, 0.3599], ["C", 0.1667, 0.1667, 0.3599], ["C", 0.3333, 0.5, 0.3599], ["C", 0.5, 0.8333, 0.3599], ["C", 0.5, 0.3333, 0.3599], ["C", 0.6667, 0.6667, 0.3599], ["C", 0.8333, 0.0, 0.3599], ["C", 0.6667, 0.1667, 0.3599], ["C", 0.8333, 0.5, 0.3599], ["C", 0.0, 0.8333, 0.3599], ["C", 0.0, 0.3333, 0.3599], ["H", 0.1667, 0.6667, 0.3368], ["H", 0.3333, 0.0, 0.3368], ["H", 0.1667, 0.1667, 0.3368], ["H", 0.3333, 0.5, 0.3368], ["H", 0.5, 0.8333, 0.3368], ["H", 0.5, 0.3333, 0.3368], ["H", 0.6667, 0.6667, 0.3368], ["H", 0.8333, 0.0, 0.3368], ["H", 0.6667, 0.1667, 0.3368], ["H", 0.8333, 0.5, 0.3368], ["H", 0.0, 0.8333, 0.3368], ["H", 0.0, 0.3333, 0.3368], ["Si", 0.0027, 0.5021, 0.999], ["Si", 0.1692, 0.8332, 0.9996], ["Si", 0.0051, 0.0018, 0.0007], ["Si", 0.1727, 0.3347, 0.9996], ["Si", 0.3339, 0.6654, 0.9991], ["Si", 0.3364, 0.1661, 0.0008], ["Si", 0.5033, 0.5005, 0.9991], ["Si", 0.6686, 0.8344, 0.9998], ["Si", 0.4998, 1.0, 0.9995], ["Si", 0.6705, 0.3347, 0.0007], ["Si", 0.836, 0.6712, 0.0011], ["Si", 0.8327, 0.1691, 0.9998], ["C", 0.1684, 0.6668, 0.0131], ["C", 0.3357, 0.9998, 0.0137], ["C", 0.1695, 0.1678, 0.0136], ["C", 0.3365, 0.5006, 0.0133], ["C", 0.5019, 0.8343, 0.0125], ["C", 0.5033, 0.3341, 0.0133], ["C", 0.6679, 0.6687, 0.0137], ["C", 0.8361, 0.0023, 0.0126], ["C", 0.6664, 0.1665, 0.0135], ["C", 0.836, 0.5028, 0.0135], ["C", 0.0032, 0.8352, 0.0137], ["C", 0.0028, 0.3336, 0.0123], ["Si", 0.1667, 0.6663, 0.0538], ["Si", 0.334, 0.9997, 0.0542], ["Si", 0.1669, 0.1669, 0.0543], ["Si", 0.3339, 0.5, 0.054], ["Si", 0.5001, 0.8332, 0.0538], ["Si", 0.5006, 0.3335, 0.0541], ["Si", 0.6662, 0.6669, 0.0542], ["Si", 0.8338, 0.0005, 0.054], ["Si", 0.666, 0.1664, 0.0543], ["Si", 0.8339, 0.5007, 0.0542], ["Si", 0.0006, 0.8334, 0.0543], ["Si", 0.0007, 0.3333, 0.0537], ["C", 0.1667, 0.5, 0.0677], ["C", 0.3333, 0.8333, 0.0677], ["C", 0.1667, 1.0, 0.0677], ["C", 0.3333, 0.3333, 0.0677], ["C", 0.5, 0.6667, 0.0677], ["C", 0.5, 0.1667, 0.0677], ["C", 0.6667, 0.5, 0.0677], ["C", 0.8333, 0.8333, 0.0677], ["C", 0.6667, 1.0, 0.0677], ["C", 0.8333, 0.3333, 0.0677], ["C", 0.0, 0.6667, 0.0677], ["C", 0.0, 0.1667, 0.0677], ["Si", 0.1667, 0.5, 0.1085], ["Si", 0.3333, 0.8333, 0.1085], ["Si", 0.1667, 1.0, 0.1085], ["Si", 0.3333, 0.3333, 0.1085], ["Si", 0.5, 0.6667, 0.1085], ["Si", 0.5, 0.1667, 0.1085], ["Si", 0.6667, 0.5, 0.1085], ["Si", 0.8333, 0.8333, 0.1085], ["Si", 0.6667, 1.0, 0.1085], ["Si", 0.8333, 0.3333, 0.1085], ["Si", 0.0, 0.6667, 0.1085], ["Si", 0.0, 0.1667, 0.1085], ["C", 0.1667, 0.6667, 0.1221], ["C", 0.3333, 0.0, 0.1221], ["C", 0.1667, 0.1667, 0.1221], ["C", 0.3333, 0.5, 0.1221], ["C", 0.5, 0.8333, 0.1221], ["C", 0.5, 0.3333, 0.1221], ["C", 0.6667, 0.6667, 0.1221], ["C", 0.8333, 0.0, 0.1221], ["C", 0.6667, 0.1667, 0.1221], ["C", 0.8333, 0.5, 0.1221], ["C", 0.0, 0.8333, 0.1221], ["C", 0.0, 0.3333, 0.1221], ["Si", 0.1667, 0.6667, 0.1628], ["Si", 0.3333, 0.0, 0.1628], ["Si", 0.1667, 0.1667, 0.1628], ["Si", 0.3333, 0.5, 0.1628], ["Si", 0.5, 0.8333, 0.1628], ["Si", 0.5, 0.3333, 0.1628], ["Si", 0.6667, 0.6667, 0.1628], ["Si", 0.8333, 0.0, 0.1628], ["Si", 0.6667, 0.1667, 0.1628], ["Si", 0.8333, 0.5, 0.1628], ["Si", 0.0, 0.8333, 0.1628], ["Si", 0.0, 0.3333, 0.1628], ["C", 1.0, 0.5, 0.1762], ["C", 0.1667, 0.8333, 0.1762], ["C", 0.0, 0.0, 0.1762], ["C", 0.1667, 0.3333, 0.1762], ["C", 0.3333, 0.6667, 0.1762], ["C", 0.3333, 0.1667, 0.1762], ["C", 0.5, 0.5, 0.1762], ["C", 0.6667, 0.8333, 0.1762], ["C", 0.5, 1.0, 0.1762], ["C", 0.6667, 0.3333, 0.1762], ["C", 0.8333, 0.6667, 0.1762], ["C", 0.8333, 0.1667, 0.1762], ["Si", 1.0, 0.5, 0.217], ["Si", 0.1667, 0.8333, 0.217], ["Si", 0.0, 0.0, 0.217], ["Si", 0.1667, 0.3333, 0.217], ["Si", 0.3333, 0.6667, 0.217], ["Si", 0.3333, 0.1667, 0.217], ["Si", 0.5, 0.5, 0.217], ["Si", 0.6667, 0.8333, 0.217], ["Si", 0.5, 1.0, 0.217], ["Si", 0.6667, 0.3333, 0.217], ["Si", 0.8333, 0.6667, 0.217], ["Si", 0.8333, 0.1667, 0.217], ["C", 0.1667, 0.6667, 0.2306], ["C", 0.3333, 0.0, 0.2306], ["C", 0.1667, 0.1667, 0.2306], ["C", 0.3333, 0.5, 0.2306], ["C", 0.5, 0.8333, 0.2306], ["C", 0.5, 0.3333, 0.2306], ["C", 0.6667, 0.6667, 0.2306], ["C", 0.8333, 0.0, 0.2306], ["C", 0.6667, 0.1667, 0.2306], ["C", 0.8333, 0.5, 0.2306], ["C", 0.0, 0.8333, 0.2306], ["C", 0.0, 0.3333, 0.2306], ["H", 0.1667, 0.6667, 0.2537], ["H", 0.3333, 0.0, 0.2537], ["H", 0.1667, 0.1667, 0.2537], ["H", 0.3333, 0.5, 0.2537], ["H", 0.5, 0.8333, 0.2537], ["H", 0.5, 0.3333, 0.2537], ["H", 0.6667, 0.6667, 0.2537], ["H", 0.8333, 0.0, 0.2537], ["H", 0.6667, 0.1667, 0.2537], ["H", 0.8333, 0.5, 0.2537], ["H", 0.0, 0.8333, 0.2537], ["H", 0.0, 0.3333, 0.2537], ["Ga", 0.0032, 0.0702, 0.8409], ["O", 0.872, 0.0125, 0.6694], ["O", 0.033, 0.6788, 0.8936], ["O", 0.6128, 0.0072, 0.9065], ["O", 0.7612, 0.305, 0.6758], ["Si", 0.8037, 0.5132, 0.8381], ["O", 0.182, 0.0221, 0.8494], ["Si", 0.8668, 0.6348, 0.8979], ["O", 0.1714, 0.4708, 0.7219], ["N", 0.7662, 0.4224, 0.7466], ["Si", 0.7645, 0.7762, 0.7486], ["Ga", 0.5819, 0.1487, 0.6581], ["O", 0.4925, 0.3444, 0.7739], ["O", 0.9402, 0.1531, 0.8708], ["Si", 0.4714, 0.9171, 0.8876], ["O", 0.4617, 0.5334, 0.8558], ["Ga", 0.4548, 0.1419, 0.7715], ["O", 0.3394, 0.665, 0.626], ["O", 0.9807, 0.1164, 0.7702], ["O", 0.1721, 0.3461, 0.6241], ["N", 0.9505, 0.811, 0.671], ["O", 0.4307, 0.0397, 0.7399], ["O", 0.813, 0.6287, 0.6264], ["O", 0.8445, 0.0149, 0.9228], ["N", 0.9306, 0.4645, 0.8446], ["O", 0.2262, 0.3646, 0.7768], ["O", 0.6131, 0.3679, 0.8377], ["Ga", 0.9062, 0.3266, 0.6502], ["Ga", 0.3546, 0.5157, 0.9463], ["Ga", 0.8052, 0.4445, 0.7051], ["O", 0.8267, 0.7233, 0.7218], ["O", 0.1732, 0.836, 0.9649], ["O", 0.5053, 0.4924, 0.6269], ["Ga", 0.0943, 0.0411, 0.7505], ["O", 0.318, 0.1862, 0.6249], ["O", 0.3364, 0.9393, 0.6848], ["Ga", 0.0109, 0.7704, 0.7066], ["O", 0.827, 0.6819, 0.9655], ["O", 0.9135, 0.8462, 0.7696], ["Si", 0.7966, 0.2986, 0.7626], ["O", 0.8096, 0.1725, 0.9642], ["Ga", 0.751, 0.7074, 0.6833], ["N", 0.8134, 0.6061, 0.8069], ["Ga", 0.3182, 0.955, 0.9417], ["O", 0.9862, 0.4983, 0.6274], ["Ga", 0.2499, 0.495, 0.6502], ["O", 0.454, 0.7715, 0.8718], ["O", 0.8368, 0.7566, 0.9109], ["Si", 0.372, 0.5935, 0.8758], ["Ga", 0.8678, 0.088, 0.7352], ["O", 0.6228, 0.0101, 0.6717], ["Si", 0.9222, 0.7921, 0.8035], ["O", 0.3347, 0.6562, 0.9643], ["Ga", 0.6741, 0.0046, 0.943], ["Si", 0.0006, 0.9817, 0.6585], ["O", 0.4728, 0.2439, 0.6687], ["Ga", 0.3046, 0.0842, 0.882], ["O", 0.0636, 0.3671, 0.6714], ["O", 0.4987, 0.9971, 0.9628], ["O", 0.117, 0.2098, 0.9124], ["O", 0.0981, 0.8544, 0.8025], ["Ga", 0.8521, 0.8586, 0.943], ["O", 0.637, 0.6379, 0.7636], ["N", 0.0511, 0.2422, 0.8221], ["O", 0.9969, 0.4965, 0.9642], ["Si", 0.1708, 0.6061, 0.706], ["Ga", 0.1007, 0.6315, 0.8623], ["O", 0.9087, 0.2926, 0.912], ["Ga", 0.0105, 0.3436, 0.8495], ["O", 0.3292, 0.1535, 0.9657], ["O", 0.0023, 0.9928, 0.6244], ["O", 0.676, 0.8659, 0.6268], ["O", 0.1616, 0.0933, 0.671], ["O", 0.8953, 0.8891, 0.8269], ["Ga", 0.5494, 0.1674, 0.8304], ["O", 0.2004, 0.524, 0.8638], ["O", 0.7361, 0.9007, 0.738], ["Si", 0.2217, 0.9243, 0.8269], ["O", 0.3305, 0.8757, 0.9064], ["Ga", 0.8534, 0.3631, 0.9423], ["O", 0.1524, 0.9271, 0.7276], ["O", 0.7812, 0.4875, 0.9186], ["O", 0.8296, 0.1747, 0.6258], ["O", 0.7788, 0.19, 0.737], ["Si", 0.4588, 0.3833, 0.8492], ["Ga", 0.322, 0.8253, 0.6508], ["Si", 0.0517, 0.2737, 0.787], ["O", 0.3094, 0.3649, 0.6739], ["O", 0.6841, 0.8508, 0.9634], ["O", 0.3697, 0.5451, 0.908], ["O", 0.6487, 0.2125, 0.7898], ["Ga", 0.6235, 0.4429, 0.6463], ["O", 0.2692, 0.6496, 0.6759], ["Ga", 0.1493, 0.3171, 0.7], ["O", 0.6845, 0.3466, 0.9646], ["Si", 0.6962, 0.9207, 0.6604], ["O", 0.0139, 0.0032, 0.9644], ["O", 0.4779, 0.0523, 0.8641], ["Si", 0.9519, 0.1681, 0.9067], ["Si", 0.3316, 0.3042, 0.7865], ["O", 0.4751, 0.9969, 0.6279], ["O", 0.4095, 0.2776, 0.8759], ["O", 0.9501, 0.3443, 0.7791], ["Ga", 0.1837, 0.1585, 0.9439], ["O", 0.6272, 0.7684, 0.6783], ["N", 0.5085, 0.5007, 0.9618], ["Si", 0.3097, 0.92, 0.719], ["O", 0.6553, 0.3131, 0.6254], ["O", 0.2552, 0.1353, 0.7739], ["Ga", 0.6932, 0.5058, 0.7726], ["O", 0.3823, 0.0431, 0.8102], ["Si", 0.3152, 0.2232, 0.6585], ["Ga", 0.9901, 0.6832, 0.646], ["O", 0.2446, 0.0516, 0.9183], ["O", 0.2547, 0.7511, 0.727], ["O", 0.1962, 0.3331, 0.9639], ["N", 0.0055, 0.5966, 0.6966], ["O", 0.0515, 0.1388, 0.7193], ["O", 0.2297, 0.7987, 0.8436], ["N", 0.1659, 0.8138, 0.6295], ["Ga", 0.6725, 0.5062, 0.9481], ["O", 0.7882, 0.5961, 0.8658], ["O", 0.3582, 0.3135, 0.8209], ["O", 0.6978, 0.5157, 0.682]]}, "definitions": "The barrier for holes is the channel's valence edge less the insulator's, and that for electrons is the insulator's conduction edge less the channel's. By our own rule, the glass's valence edge passes over one filled level for every 20 anions, which in oxides usually puts it 0.2 to 0.7 eV under the highest, and with nitrogen can put it further. Its conduction edge passes over up to as many empty levels that are spread over fewer than ten atoms.", "run_times": ["r²SCAN and HSE06 on the channel's crystal (8 atoms): 8 s on 16 vCPUs (Intel Xeon).", "melt, quench and vibrations of the glass with PET-MAD, 6 runs (118 atoms): 1,770 to 1,941 s each on 4 vCPUs (Intel Xeon).", "r²SCAN relaxation of the glass in the DFT code, 6 runs (118 atoms): 139 to 835 s each on 16 vCPUs (AMD EPYC).", "levels of the glass in the DFT code, once with HSE06 and twice with dielectric-dependent PBE0, 6 runs (118 atoms): 294 to 612 s each on 16 vCPUs (AMD EPYC).", "melt and quench of the insulator on the channel with PET-MAD, 10 runs (292 atoms): 551 to 3,168 s each on 16 vCPUs (AMD EPYC, Intel Xeon).", "r²SCAN relaxation of the stack in the DFT code, 10 runs (388 atoms): 219 to 612 s each on 16 vCPUs (Intel Xeon)."]}